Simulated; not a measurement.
{"formula": "IrBrCl2", "space_group": "C2/m", "property": "effective masses", "method": {"name": "r²SCAN+rVV10 without spin–orbit coupling or phonons, as the bare bands' conductivity masses, averaged over each edge's carriers at 300 K", "program": "The DFT code and BoltzTraP2 26.3.1", "known_error": "We have no test on the edges of a gap that may lie between d levels, whose masses depend strongly on the functional."}, "notes": ["The layers lie in the ab plane.", "A carrier's mass is the harmonic mean over directions.", "The distance to the next band is the least at one k-point, among the states within 0.1 eV of the edge.", "Spin–orbit coupling on its heavy atoms can change the masses markedly.", "Coordinates of k are in the reciprocal axes of the conventional cell.", "The remaining notes are on the crystal's structure and ground state.", "In our tests on compounds of Rh, Ir, Pd, Pt or Au with oxygen or a halogen, the gap in r²SCAN+rVV10 was typically 30 to 50% narrower than HSE06's, which may itself be too wide."], "structure": {"cell": {"a": 6.059, "b": 10.79, "c": 6.012, "beta": 107.44}, "sites": [["Ir", "4g", 0, 0.1688, 0], ["Br", "4i", 0.2281, 0, 0.2421], ["Cl", "8j", 0.2443, 0.3227, 0.2268]], "relaxed_in": "r²SCAN+rVV10", "starting_structure": "a calculated one, made by putting other elements into a structure from the Materials Project or the Crystallography Open Database and relaxing it with the learned potential PET-OMat"}, "values": {"electron_mass_mₑ": 1.9, "electron_masses_by_direction_mₑ": {"at 10° from [101]": 1.1, "at 9° from [10−1]": 2.6, "along b": 2.9}, "electron_mass_within_layers_mₑ": 2.4, "electron_density_of_states_mass_mₑ": 3.6, "effective_density_of_conduction_states_at_300_K_per_cm3": 1.7e+20, "conduction_bottom_at": "near k = (0.17, 1, 0.35)", "distance_to_the_next_conduction_band_eV": 0.0, "hole_mass_mₑ": 1.5, "hole_masses_by_direction_mₑ": {"at 14° from [10−1]": 0.94, "along b": 1.8, "at 15° from [101]": 2.9}, "hole_mass_within_layers_mₑ": 1.3, "hole_density_of_states_mass_mₑ": 1.6, "effective_density_of_valence_states_at_300_K_per_cm3": 5.1e+19, "valence_top_at": "zone-boundary point k = (0, 1, 0)", "distance_to_the_next_valence_band_eV": 0.26}, "ground_state": {"method": "r²SCAN+rVV10", "program": "dft", "energy_above_hull_meV_per_atom": 2, "magnetic_order": "none"}, "run_times": {"this_property": ["r²SCAN+rVV10 single point with band energies, 5 runs (8 atoms, 60 k-points): from 6 s to 11 s (both of those: bands at 320 k-points) on 16 vCPUs, summing to 42 s.", "r²SCAN+rVV10 single point with band energies (8 atoms, 60 k-points, bands at 1 k-point): 7 s on 4 vCPUs (Intel Xeon).", "BoltzTraP2, band interpolation and Boltzmann transport (8 atoms, 7 bands, 619 irreducible k-points): 8 s on 4 vCPUs (AMD EPYC).", "Together these used 12 vCPU-minutes."]}}